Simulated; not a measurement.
{"material": "ZrO2 with La on 12.5% of the cation sites and compensating vacancies on 3.12% of the O sites, with the dopants filling adjacent cation planes in turn, normal to the polar phase's a axis, stress-free", "series": ["ZrO2 with 4 La on cation sites and 2 anion vacancies, in a cell of 32 formula units, stress-free: the dopants' arrangement changes", "ZrO2 with 4 X on cation sites and 2 anion vacancies, in a cell of 32 formula units, with the dopants filling adjacent cation planes in turn, normal to the polar phase's a axis, stress-free: the element X changes"], "method": "Plane-wave PAW DFT in our DFT code, with static nuclei, in a neutral periodic cell of 32 formula units, Zr28La4O62. Structures were searched with the learned potential PET-MAD, which also proposed the steps, and relaxed on r²SCAN+rVV10's forces at the k-point (¼, ¼, ¼). Values in r²SCAN, PBEsol and LDA are each relaxed again in that functional, on its own lattice, and HSE06's are single points on the r²SCAN+rVV10 structures. Energies, gaps and charges are taken on four k-points that include Γ, after a search for lower electronic states, which also tries spin in the main method, and in the others if the gap is narrow. A gap is between the last filled and the first empty level there, a defect's included. The smooth cutoff is centred at 570 eV, or 510 eV in HSE06. The cell's edges are free and its angles held, but for the monoclinic phase's own. The polar phase's long axis is a, its polar and spacer layers alternate along b, and its polar axis is c. Space groups are those of the pure oxides. Each phase was tested for a plateau by relaxing its atoms further, towards 0.001 eV/Å, and then its cell if they moved, and any fall of over 0.5 meV per formula unit was kept. Coordinations are Hoppe's effective ones, with their weighted bond lengths. PET-MAD tried each compensating vacancy or guest anion on each site in turn, separately in each stress-free phase. With several such vacancies that reaches only a few of their arrangements, so a phase's lowest one may lie several to tens of meV per formula unit under the one that is given. The search for the tetragonal phase leans against forms in which Hf and Zr lose their eighth bond, and of two searches for a sevenfold phase, one that keeps it whole is preferred to one that half collapses. Two cells' levels are lined up by the mean electrostatic potential at their O atoms. There is no vibrational, surface or interface energy.", "known_errors": ["The checks against measurements give mean differences, for r²SCAN+rVV10 unless another method is named. Our marks were set beforehand. A value's is in brackets, and changes between compositions or stresses have to be within 50% of their size, with 80% going the right way.", "The polar phase's lattice constants, against measured ones of HfO2 with Ce, Y or Zr and of ZrO2: 0.6% off on 16 values (mark 1%). This met our marks.", "The HSE06 gap, against a film of Hf0.5Zr0.5O2: 6% too high on 1 value (mark 10%). This met our marks.", "The tetragonal phase's energy over the monoclinic's at 0 K, against the heats of that change in hot HfO2 and ZrO2: 28% too high on 2 values (mark 30%); the change is 98% off. This missed our marks.", "Whether the dopants with which one lab found a high remanent polarisation (Y, La, Sr, Ba, Nd, Sm and Er) favour polar over monoclinic HfO2, at 6.25%, more than those with a low one (Al, Ga, In, Mg, Co and Ni): 42 of 42 pairs go the right way. This met our marks. The order within either group wasn't tested.", "Which way HfO2's phases move with more Y, Sr, Ba, Mg or Ce, against experiment: 5 of 6 go the right way. This met our marks. The wrong one is Mg's.", "Other dopants weren't checked, nor the effects of vacancies or strain.", "VASP's r²SCAN+rVV10 differs by 6% on 23 energies (of 36 meV per formula unit on average).", "In undoped crystals, on 33 energies (of 47 meV per formula unit on average), the differences from the RPA are 6% for r²SCAN+rVV10, 33% for r²SCAN, 13% for PBEsol, 35% for LDA and 50% for HSE06.", "A doped cell's stress-free phases are searched twice, the second time harder. So a lower form may remain.", "Another quasi-random arrangement of the dopants changed 84 energies between phases by 24% on average, and 28 meV per formula unit at most."], "doubts": ["Some of these results are doubtful; see the notes after them."], "energy_over_the_polar_phase_meV_per_formula_unit": {"monoclinic (P2₁/c)": {"r²SCAN+rVV10": -14.3, "r²SCAN": -28.8, "PBEsol": -29.1, "HSE06": -41.1, "methods_agree_on_the_sign": "yes among these, but the polar phase isn't kept in LDA"}, "antipolar orthorhombic (Pbca)": {"r²SCAN+rVV10": -17.9, "PBEsol": -13.6, "HSE06": -15.4, "methods_agree_on_the_sign": "yes among these, but the polar phase isn't kept in LDA"}, "tetragonal (P4₂/nmc)": {"r²SCAN+rVV10": -49.9, "r²SCAN": -47.5, "PBEsol": -47.2, "HSE06": -49.3, "methods_agree_on_the_sign": "yes among these, but the polar phase isn't kept in LDA"}}, "lowest_of_these": {"r²SCAN+rVV10": "tetragonal", "r²SCAN": "tetragonal", "PBEsol": "tetragonal", "HSE06": "tetragonal"}, "changes": {"from": "ZrO2 with La on 12.5% of the cation sites and compensating vacancies on 3.12% of the O sites, stress-free", "the polar phase's own energy, in meV per formula unit": {"HSE06": 5.0, "methods_agree_on_the_sign": "too close to tell among these, but the polar phase isn't kept in LDA"}, "the monoclinic (P2₁/c) phase's energy over the polar phase's, in meV per formula unit": {"methods_agree_on_the_sign": "yes among these, but the polar phase isn't kept in LDA", "note": "In the other case a cell that this rests on has partly collapsed towards another phase or variant."}, "the antipolar orthorhombic (Pbca) phase's energy over the polar phase's, in meV per formula unit": {"methods_agree_on_the_sign": "yes among these, but the polar phase isn't kept in LDA", "note": "In the other case a cell that this rests on has partly collapsed towards another phase or variant. Its record lists a further doubt on this."}, "the tetragonal (P4₂/nmc) phase's energy over the polar phase's, in meV per formula unit": {"methods_agree_on_the_sign": "yes among these, but the polar phase isn't kept in LDA", "note": "In the other case a cell that this rests on has partly collapsed towards another phase or variant."}, "the polar phase's gap, in eV": {"r²SCAN+rVV10": 0.05, "r²SCAN": 0.05, "PBEsol": 0.06, "HSE06": 0.05, "methods_agree_on_the_sign": "yes among these, but the polar phase isn't kept in LDA", "note": "In the other case a cell that this rests on has partly collapsed towards another phase or variant."}, "the polar phase's last filled and first empty levels, in eV": {"HSE06": [0.05, 0.09]}}, "phases": {"polar orthorhombic (Pca2₁)": {"search": "PET-MAD relaxed 187 starts, of which 165 kept this phase, and r²SCAN+rVV10 refined 18.", "r²SCAN+rVV10": {"a_b_c_A": [5.302, 5.148, 5.149], "volume_per_cation_site_A3": 35.13, "by_element": {"La": {"coordination": 7.3, "bond_A": 2.446, "bader_charge_e": 2.15}, "Zr": {"coordination": 6.4, "bond_A": 2.14, "bader_charge_e": 2.68}, "O": {"coordination": 3.2, "bond_A": 2.153, "bader_charge_e": -1.35}}, "mean_anion_shifts_from_fluorite_A": {"tetragonal_along_a": 0.321, "polar_along_c": 0.225, "antipolar_along_c": 0.218}, "rms_shift_from_the_pure_phase_A": 0.32}, "r²SCAN": {"a_b_c_A": [5.324, 5.162, 5.161]}, "PBEsol": {"a_b_c_A": [5.286, 5.135, 5.136]}, "gap_eV": {"r²SCAN+rVV10": 4.1, "r²SCAN": 4.14, "PBEsol": 3.63, "HSE06": 5.21}, "lowest_sites_found": [{"what": "anion vacancy", "bonded_sites": ["Zr", "Zr", "Zr"], "nearest_dopant_A": 4.3, "nearest_vacancy_A": 6.1}, {"what": "anion vacancy", "bonded_sites": ["Zr", "Zr", "Zr", "Zr"], "nearest_dopant_A": 4.2, "nearest_vacancy_A": 6.1}]}, "monoclinic (P2₁/c)": {"search": "PET-MAD relaxed 171 starts, of which 170 kept this phase, and r²SCAN+rVV10 refined 10.", "r²SCAN+rVV10": {"a_b_c_A": [5.37, 5.213, 5.226], "angles_deg": [90.0, 90.0, 97.6], "volume_per_cation_site_A3": 36.25, "by_element": {"La": {"coordination": 6.4, "bond_A": 2.406, "bader_charge_e": 2.14}, "Zr": {"coordination": 6.4, "bond_A": 2.136, "bader_charge_e": 2.67}, "O": {"coordination": 3.2, "bond_A": 2.15, "bader_charge_e": -1.34}}}, "r²SCAN": {"a_b_c_A": [5.392, 5.228, 5.238], "angles_deg": [90.0, 90.0, 97.8]}, "PBEsol": {"a_b_c_A": [5.356, 5.204, 5.221], "angles_deg": [90.0, 90.0, 98.1]}, "LDA": {"a_b_c_A": [5.309, 5.166, 5.179], "angles_deg": [90.0, 90.0, 98.0]}, "gap_eV": {"r²SCAN+rVV10": 3.82, "r²SCAN": 3.86, "PBEsol": 3.38, "LDA": 3.34, "HSE06": 4.91}, "last_filled_and_first_empty_levels'_shifts_from_the_polar_phase_eV": {"HSE06": [-0.13, -0.43]}, "lowest_sites_found": [{"what": "anion vacancy", "bonded_sites": ["Zr", "Zr", "Zr"], "nearest_dopant_A": 4.3, "nearest_vacancy_A": 5.7}, {"what": "anion vacancy", "bonded_sites": ["La", "La", "Zr"], "nearest_dopant_A": 2.0, "nearest_vacancy_A": 5.7}]}, "antipolar orthorhombic (Pbca)": {"search": "PET-MAD relaxed 203 starts, of which 190 kept this phase, and r²SCAN+rVV10 refined 6.", "r²SCAN+rVV10": {"a_b_c_A": [5.33, 5.101, 5.16], "volume_per_cation_site_A3": 35.07, "by_element": {"La": {"coordination": 7.0, "bond_A": 2.439, "bader_charge_e": 2.15}, "Zr": {"coordination": 6.5, "bond_A": 2.141, "bader_charge_e": 2.68}, "O": {"coordination": 3.2, "bond_A": 2.153, "bader_charge_e": -1.35}}}, "r²SCAN": {"a_b_c_A": [5.342, 5.116, 5.174]}, "PBEsol": {"a_b_c_A": [5.312, 5.092, 5.147]}, "LDA": {"a_b_c_A": [5.267, 5.053, 5.108]}, "gap_eV": {"r²SCAN+rVV10": 4.09, "r²SCAN": 4.1, "PBEsol": 3.59, "LDA": 3.55, "HSE06": 5.19}, "last_filled_and_first_empty_levels'_shifts_from_the_polar_phase_eV": {"HSE06": [-0.08, -0.1]}, "lowest_sites_found": [{"what": "anion vacancy", "bonded_sites": ["Zr", "Zr", "Zr", "Zr"], "nearest_dopant_A": 4.1, "nearest_vacancy_A": 2.7}, {"what": "anion vacancy", "bonded_sites": ["Zr", "Zr", "Zr", "Zr"], "nearest_dopant_A": 4.1, "nearest_vacancy_A": 2.7}]}, "tetragonal (P4₂/nmc)": {"search": "PET-MAD relaxed 283 starts, of which 186 kept this phase, and r²SCAN+rVV10 refined 18.", "r²SCAN+rVV10": {"a_b_c_A": [5.203, 5.158, 5.207], "volume_per_cation_site_A3": 34.94, "by_element": {"La": {"coordination": 7.3, "bond_A": 2.439, "bader_charge_e": 2.16}, "Zr": {"coordination": 6.5, "bond_A": 2.146, "bader_charge_e": 2.69}, "O": {"coordination": 3.3, "bond_A": 2.162, "bader_charge_e": -1.35}}, "rms_shift_from_the_pure_phase_A": 0.34, "share_of_Hf_and_Zr_with_eight_bonds_of_those_that_vacancies_allow": 0.52}, "r²SCAN": {"a_b_c_A": [5.213, 5.171, 5.227]}, "PBEsol": {"a_b_c_A": [5.186, 5.143, 5.19]}, "LDA": {"a_b_c_A": [5.148, 5.094, 5.136]}, "gap_eV": {"r²SCAN+rVV10": 4.4, "r²SCAN": 4.4, "PBEsol": 3.89, "LDA": 3.89, "HSE06": 5.52}, "last_filled_and_first_empty_levels'_shifts_from_the_polar_phase_eV": {"HSE06": [-0.2, 0.11]}, "lowest_sites_found": [{"what": "anion vacancy", "bonded_sites": ["La", "Zr", "Zr", "Zr"], "nearest_dopant_A": 2.1, "nearest_vacancy_A": 3.3}, {"what": "anion vacancy", "bonded_sites": ["La", "Zr", "Zr", "Zr"], "nearest_dopant_A": 2.1, "nearest_vacancy_A": 3.3}]}, "non-polar orthorhombic (Pbcn)": {"search": "PET-MAD relaxed 387 starts, of which 0 kept this phase, and r²SCAN+rVV10 refined 2.", "not_found": "In r²SCAN+rVV10 it relaxed to a structure nearer to the tetragonal phase. It ended 0.21 Å rms from the pure tetragonal phase, with 2 atoms over 0.7 Å from its sites, and 11% of the way to the antipolar phase. That end lies at +15.6 meV per formula unit from the polar phase."}}, "r²SCAN+rVV10_structure_of_the_polar_phase": {"cell_A": [[10.605, 0.0, 0.0], [0.0, 10.295, 0.0], [0.0, 0.0, 10.298]], "fractional_positions": {"La": "0.0071 0.0016 0.9990; 0.9992 0.9861 0.4988; 0.0008 0.2632 0.2525; 0.9978 0.7385 0.7680", "Zr": "0.9881 0.2452 0.7390; 0.9835 0.5066 0.0076; 0.0171 0.5262 0.4986; 0.9958 0.7457 0.2351; 0.2430 0.0044 0.2604; 0.2380 0.0132 0.7495; 0.2650 0.2356 0.0151; 0.2604 0.2381 0.4937; 0.2404 0.5092 0.2410; 0.2446 0.5089 0.7337; 0.2732 0.7378 0.0037; 0.2792 0.7374 0.4928; 0.5153 0.0086 0.0015; 0.5130 0.0047 0.5014; 0.4898 0.2446 0.2530; 0.4782 0.2445 0.7517; 0.5144 0.5051 0.9916; 0.5180 0.5026 0.4935; 0.4945 0.7386 0.2450; 0.4848 0.7416 0.7506; 0.7354 0.0211 0.2477; 0.7347 0.0141 0.7462; 0.7619 0.2416 0.9919; 0.7451 0.2401 0.5091; 0.7345 0.4941 0.2465; 0.7351 0.5035 0.7467; 0.7622 0.7465 0.0176; 0.7501 0.7508 0.5173", "O": "0.1529 0.1247 0.1272; 0.1318 0.1355 0.3790; 0.1391 0.1501 0.6260; 0.1282 0.1817 0.8752; 0.1188 0.3929 0.0971; 0.1616 0.3949 0.3963; 0.0760 0.4078 0.6531; 0.1372 0.6427 0.1235; 0.1295 0.6399 0.3661; 0.1489 0.6433 0.6172; 0.1196 0.5702 0.8769; 0.0660 0.9198 0.2234; 0.2002 0.8986 0.4373; 0.0602 0.9453 0.7228; 0.1958 0.8883 0.9190; 0.3922 0.1080 0.1287; 0.3704 0.1034 0.3801; 0.3865 0.1089 0.6280; 0.3654 0.1060 0.8825; 0.3328 0.3417 0.1809; 0.4228 0.3446 0.4242; 0.3197 0.3433 0.6680; 0.3987 0.3595 0.9122; 0.3900 0.6027 0.1209; 0.3769 0.6018 0.3672; 0.3907 0.6043 0.6210; 0.3604 0.6141 0.8678; 0.3253 0.8367 0.1777; 0.4501 0.8337 0.4231; 0.3227 0.8452 0.6727; 0.4456 0.8403 0.9292; 0.6309 0.1478 0.1231; 0.6057 0.1343 0.3764; 0.6258 0.1389 0.6263; 0.6074 0.1348 0.8726; 0.5786 0.4002 0.1598; 0.6632 0.3886 0.4035; 0.5729 0.3945 0.6578; 0.6584 0.3903 0.9030; 0.6338 0.6375 0.1261; 0.6329 0.6369 0.3757; 0.6300 0.6359 0.6296; 0.6056 0.6368 0.8750; 0.5760 0.9041 0.1713; 0.6975 0.9184 0.4303; 0.5769 0.8983 0.6707; 0.7063 0.9086 0.9234; 0.8656 0.1202 0.1243; 0.8506 0.1384 0.3772; 0.8709 0.1198 0.6263; 0.8585 0.1236 0.8645; 0.8348 0.3754 0.1220; 0.8986 0.4477 0.3701; 0.8243 0.3534 0.6506; 0.9241 0.3585 0.8930; 0.8773 0.6080 0.1534; 0.8726 0.6013 0.6194; 0.8400 0.6031 0.8874; 0.8208 0.8551 0.1855; 0.9190 0.7488 0.4203; 0.8267 0.8601 0.6639; 0.9578 0.7810 0.9948"}}, "notes_on_the_results": {"doubts": ["Of two searches for the stress-free polar phase, before any neutral vacancy was added, the less distorted cell was kept, which lay 23% of the way to another phase or variant. The other, at 27%, was 6 meV per formula unit lower in r²SCAN+rVV10.", "In LDA, the polar phase distorted past our own limits for counting it as that phase, or changed its variant. It ended 0.37 Å rms from the pure polar phase, with 8 atoms over 0.7 Å from its sites, and 36% of the way to the tetragonal phase.", "The cell that is listed as tetragonal is so only on average. It has distorted with the cell's own period, and only 52% of the Hf and Zr that could have eight bonds keep them. An undistorted tetragonal phase would lie higher."]}, "run_times": ["one phase's search with PET-MAD, and its r²SCAN+rVV10 relaxations in our DFT code, 10 runs (94 atoms): 575 to 10,584 s each on 8 vCPUs (AMD EPYC 9755, Intel Xeon).", "tighter r²SCAN+rVV10 relaxations of the phases in our DFT code, 4 runs (94 atoms): 67 to 87 s each on 8 vCPUs (Intel Xeon).", "r²SCAN+rVV10 single points in our DFT code, with a search for lower electronic states and Bader charges (94 atoms): 1,543 s on 8 vCPUs (Intel Xeon).", "the phases, bands and saddle relaxed again in r²SCAN, in our DFT code, with steps from PET-MAD (94 atoms): 1,093 s on 8 vCPUs (Intel Xeon).", "tighter r²SCAN relaxations of the phases in our DFT code (94 atoms): 231 s on 8 vCPUs (Intel Xeon).", "r²SCAN single points in our DFT code, with a search for lower electronic states (94 atoms): 697 s on 8 vCPUs (Intel Xeon).", "the phases, bands and saddle relaxed again in PBEsol, in our DFT code, with steps from PET-MAD (94 atoms): 1,080 s on 8 vCPUs (Intel Xeon).", "tighter PBEsol relaxations of the phases in our DFT code (94 atoms): 403 s on 8 vCPUs (Intel Xeon).", "PBEsol single points in our DFT code, with a search for lower electronic states (94 atoms): 269 s on 8 vCPUs (Intel Xeon).", "the phases, bands and saddle relaxed again in LDA, in our DFT code, with steps from PET-MAD (94 atoms): 277 s on 8 vCPUs (Intel Xeon).", "tighter LDA relaxations of the phases in our DFT code (94 atoms): 237 s on 8 vCPUs (Intel Xeon).", "LDA single points in our DFT code, with a search for lower electronic states (94 atoms): 130 s on 8 vCPUs (Intel Xeon).", "HSE06 single points in our DFT code, with a search for lower electronic states (94 atoms): 52 s on one H100."]}